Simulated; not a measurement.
{"formula": "NiPd4Pt3", "space_group": "I4/mmm", "property": "band gap", "method": {"name": "HSE06, without phonons or spin–orbit coupling", "program": "dft", "known_error": "In our tests HSE06 closed several narrow gaps, of up to 0.3 eV, and an optical one of 0.75 eV. A zero can also be false where the real crystal has a lower symmetry."}, "notes": ["The remaining notes are on the crystal's structure and ground state.", "r²SCAN can give a metal moments that are too large, or that the real one lacks, and can choose the wrong order."], "caution": "The crystal's structure or ground state is in some doubt; see the notes after the results.", "structure": {"cell": {"a": 3.876, "c": 15.6}, "sites": [["Ni", "2a", 0, 0, 0], ["Pd", "8g", 0, 0.5, 0.1207], ["Pt", "2b", 0, 0, 0.5], ["Pt", "4e", 0, 0, 0.252]], "relaxed_in": "r²SCAN", "starting_structure": "a calculated one from the Alexandria database"}, "values": {"band_gap_eV": 0.0}, "ground_state": {"method": "r²SCAN", "program": "dft", "energy_above_hull_meV_per_atom": 35, "band_gap_eV": 0.0, "band_gap_with_spin_orbit_eV": 0.0, "magnetic_order": "ferromagnetic", "kind_of_order_is_decided_in_this_method": false}, "notes_on_the_results": {"notes": ["Neither spin has a gap at the Fermi level in HSE06.", "The remaining notes are on the crystal's structure and ground state.", "The magnetic order is undecided, since an order that lay near or below parallel spins in rougher runs has no final run on this structure.", "A distortion to a lower symmetry strains the crystal by up to 0.4% and shifts atoms by up to 0.02 Å, which is averaged out in the structure that is given."]}, "run_times": {"this_property": ["HSE06 single point with band energies (8 atoms, 144 k-points, bands at 11 k-points, spin-polarised): 62 s on 16 vCPUs (AMD EPYC).", "HSE06 single point (8 atoms, 144 k-points, spin-polarised): 54 s on 16 vCPUs (AMD EPYC).", "Together these used 31 vCPU-minutes."]}}